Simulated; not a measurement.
{"formula": "Y3O4Br", "space_group": "Cmcm", "property": "dielectric response", "method": {"name": "r²SCAN perturbation theory, at 0 K", "program": "dft", "known_error": "In our tests against measurements, in r²SCAN, electronic permittivities of main-group and closed-shell compounds were typically 4% too high (65 crystals), and static ones under 20 were 4% off (85, mostly measured at room temperature)."}, "notes": ["The indices and the reflectance, at normal incidence, hold well below the gap and above the vibrations, and the polarisability is by Clausius and Mossotti's relation. A single permittivity is a mean over directions, and the single index and the reflectance follow from the mean electronic permittivity. The principal indices are listed lowest first, and the birefringence is their spread.", "Tensors have x along a and y in the plane of a and b, and a Born tensor is that of the atom at its site's listed position, with a row for each direction of the field. An element's sites are numbered in the structure's order.", "The listed frequencies are harmonic, at Γ and transverse, with each degenerate set given once. Stability away from Γ wasn't calculated.", "The remaining notes are on the crystal's structure and ground state.", "The gap in r²SCAN is typically 20 to 30% too narrow, by our tests."], "structure": {"cell": {"a": 4.064, "b": 11.721, "c": 11.616}, "sites": [["Y", "4c", 0, 0.3819, 0.25], ["Y", "8f", 0, 0.3141, 0.603], ["O", "4c", 0, 0.5666, 0.25], ["O", "4c", 0, 0.809, 0.25], ["O", "8f", 0, 0.27, 0.0896], ["Br", "4a", 0, 0, 0]], "relaxed_in": "r²SCAN", "starting_structure": "a calculated one from the Materials Project"}, "values": {"static_permittivity": 13.0, "electronic_permittivity": 3.78, "ionic_permittivity": 9.19, "refractive_index": 1.94, "principal_refractive_indices": [1.931, 1.947, 1.951], "birefringence": 0.021, "reflectance_below_the_gap": 0.103, "electronic_polarisability_Å3_per_formula_unit": 15.9, "static_permittivity_tensor": [[15.0, 0, 0], [0, 9.44, 0], [0, 0, 14.4]], "electronic_permittivity_tensor": [[3.81, 0, 0], [0, 3.73, 0], [0, 0, 3.79]], "born_charges_e": [{"site": "Y1", "mean": 3.72, "tensor": [[3.76, 0, 0], [0, 3.92, 0], [0, 0, 3.49]]}, {"site": "Y2", "mean": 3.7, "tensor": [[3.73, 0, 0], [0, 3.35, 0.18], [0, 0.1, 4.01]]}, {"site": "O1", "mean": -2.48, "tensor": [[-1.27, 0, 0], [0, -3.34, 0], [0, 0, -2.82]]}, {"site": "O2", "mean": -2.41, "tensor": [[-2.78, 0, 0], [0, -1.99, 0], [0, 0, -2.44]]}, {"site": "O3", "mean": -2.47, "tensor": [[-2.82, 0, 0], [0, -1.97, -0.15], [0, -0.16, -2.62]]}, {"site": "Br", "mean": -1.3, "tensor": [[-1.53, 0, 0], [0, -1.34, -0.18], [0, -0.22, -1.02]]}], "infrared_active_frequencies_cm-1": [48, 65, 72, 96, 117, 126, 162, 193, 202, 209, 261, 358, 361, 363, 384, 407, 438, 500, 532, 535, 574], "permittivity_that_each_adds": [1.3, 2.04, 0.12, 0.35, 0.69, 0.01, 0.01, 0.16, 0.0, 0.0, 0.0, 1.35, 0.08, 0.0, 1.49, 0.51, 0.97, 0.01, 0.04, 0.0, 0.05], "other_optical_frequencies_cm-1": [63, 82, 103, 111, 144, 158, 169, 170, 201, 206, 260, 295, 328, 334, 368, 409, 423, 430, 455, 475, 484, 539, 582, 593], "highest_polar_longitudinal_frequency_cm-1": 628}, "ground_state": {"method": "r²SCAN", "program": "dft", "energy_above_hull_meV_per_atom": 0, "magnetic_order": "none"}, "notes_on_the_results": {"notes": ["Of the 9.19 that the ions add to the mean permittivity, 2.04 comes from the vibration at 65 cm⁻¹ (kinetic energy 77% Br and 19% Y), 1.49 from that at 384 cm⁻¹ (86% O and 14% Y) and 1.35 from that at 358 cm⁻¹ (87% O and 13% Y). The lowest vibration that adds 0.1 or more is at 48 cm⁻¹ (66% Br and 28% Y), and adds 1.30. The polar vibrations' mean frequency, weighted by what each adds and taken over inverse squares, is 87 cm⁻¹.", "The lowest optical vibration's kinetic energy is 66% Br and 28% Y, and the highest one's 99% O.", "The structure's symmetry forbids piezoelectricity."]}, "run_times": {"this_property": ["r²SCAN DFPT Γ-point phonons, permittivity and Born charges with their ground state (16 atoms, 40 k-points, further k-points of its own for the field's response): 46 s on 16 vCPUs (AMD EPYC)."]}}